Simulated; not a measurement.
{"formula": "NaEuGa4", "space_group": "P-6m2", "property": "electric field gradients and quadrupole couplings", "method": {"name": "r²SCAN", "program": "dft", "known_error": "In our tests on 74 crystals, none a known magnet or with a U, 83 quadrupole couplings lay typically 10% from the measured ones, but small ones can be far off, and in four salts with nearly degenerate d orbitals Fe's Mössbauer splittings were mostly 1.6 to 3 times too large."}, "notes": ["The gradients are for atoms at rest. Vzz is the tensor's principal value of largest size. A coupling is the size of eQVzz/h, for the isotope's tabulated quadrupole moment Q (Stone, IAEA, INDC(NDS)-0833, 2021). A site's number counts its element's sites in the structure's order.", "Spin–orbit coupling is left out, which can move the gradients at and beside Eu. In our tests it moved some heavy elements' by next to nothing, and Bi's in Bi₂Se₃ by over half.", "We haven't compared a gradient at Eu with measurement, so the known error doesn't cover it.", "The gradients are those of the magnetic state, whose order, uneven filling of the orbitals or slight distortion can give a site a gradient or an asymmetry that the structure's symmetry forbids. Where it makes a site's atoms differ, the largest is given. An NQR line leaves out the hyperfine field of that order, which would split it.", "The remaining notes are on the crystal's structure and ground state.", "r²SCAN puts Eu's filled 4f levels too high, which narrows the gap of a compound of divalent Eu or closes it, and its volume can be 5% too small. It also binds trivalent Eu too weakly, by about 0.6 eV for each Eu atom beyond its usual error, in our test against measurement.", "r²SCAN can choose the wrong magnetic order in a metal."], "caution": "Some of these results are doubtful; see the notes after them.", "values": {"sites": {"Na": {"Vzz_1e21_V_per_m2": 0.11, "asymmetry": 0.03, "isotope": "23Na", "quadrupole_coupling_size_MHz": 0.267, "highest_NQR_line_MHz": 0.134}, "Eu": {"Vzz_1e21_V_per_m2": 4.46, "asymmetry": 0.04, "isotope": "151Eu", "quadrupole_coupling_size_MHz": 97.4, "highest_NQR_line_MHz": 29.2}, "Ga1": {"Vzz_1e21_V_per_m2": 3.14, "asymmetry": 0.03, "Vzz_axis": "along c (towards a neighbouring Ga)", "isotope": "69Ga", "quadrupole_coupling_size_MHz": 13.0, "highest_NQR_line_MHz": 6.48}, "Ga2": {"Vzz_1e21_V_per_m2": 8.58, "asymmetry": 0.0, "Vzz_axis": "along c", "isotope": "69Ga", "quadrupole_coupling_size_MHz": 35.5, "highest_NQR_line_MHz": 17.7}}}, "structure": {"cell": {"a": 4.451, "c": 7.26}, "sites": [["Na", "1a", 0, 0, 0], ["Eu", "1b", 0, 0, 0.5], ["Ga", "2h", "1/3", "2/3", 0.1998], ["Ga", "2i", "2/3", "1/3", 0.2725]], "relaxed_in": "r²SCAN", "starting_structure": "a calculated one from the Alexandria database"}, "ground_state": {"method": "r²SCAN", "program": "dft", "energy_above_hull_meV_per_atom": 12, "magnetic_order": "antiferromagnetic"}, "notes_on_the_results": {"notes": ["By Löwdin's projections, Ga1's p orbital along the axis of Vzz holds 0.72 electrons, and the two across it 0.77 each on average; Ga2's p orbital along the axis of Vzz holds 0.59 electrons, and the two across it 0.76 each on average. These counts move charge from anions to cations, so they compare only between sites with like neighbours, and to about 0.03 electron. In our tests an imbalance of under 0.2 electron followed the gradient poorly.", "At Na and Eu, a coarser mesh of k-points may change the gradient by up to a quarter, or by 0.04 × 10²¹ V/m² where it is small.", "The remaining notes are on the crystal's structure and ground state.", "The crystal lies 12 meV per atom above another structure of this formula, one built by analogy with a form of NaCaGa₄, in space group Imm2."]}, "run_times": {"this_property": ["r²SCAN single point with electric field gradients, 2 runs (12 atoms, spin-polarised): 28 s (360 k-points) and 34 s (720 k-points) on 16 vCPUs (AMD EPYC).", "r²SCAN single point (12 atoms, 504 k-points, spin-polarised): 35 s on 16 vCPUs (AMD EPYC).", "Together these used 26 vCPU-minutes."]}}